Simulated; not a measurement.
{"material": "amorphous Zr₆₂Ti₃₈ oxide", "nominal_atomic_percent": {"O": 66.67, "Ti": 12.67, "Zr": 20.67}, "how_its_cells_were_made": "The learned potential PET-MAD-S 1.6 cooled 6 melts of about 102 atoms (starting temperature 3600 to 4300 K) at 78 to 94 K/ps, with its pressure corrected to DFT's, to 45% of their starting temperature, and then to 300 K in a few ps. VASP, in r²SCAN+rVV10 without spin, then relaxed each glass's atoms and volume at 0 K. Springs kept the hot anions from pairing. So fast a quench leaves more disorder than a real glass has, and the composition may really crystallise or unmix.", "cells": 6, "density": {"method": "The volume that VASP's r²SCAN+rVV10 gave after the learned potential's quench.", "known_error": "It was 4% from the measured density (root mean square) in 45 oxide glasses and dense films.", "g_per_cm3": 4.98}, "thermal_conductivity": {"method": "Calculated by the harmonic theory of Allen and Feldman, in r²SCAN+rVV10 without spin, by our plane-wave PAW DFT code. That relaxed each cell's atoms again at its volume, to 0.003 eV/Å, and found its force constants by perturbation theory, at 500 eV and Γ. They were interpolated to 4×4×4 wavevectors, with the long-ranged forces of the Born charges. A mode's diffusivity sums its couplings to the others by the heat flux, and we gave that sum's delta function a Gaussian's standard deviation of 1.2 meV, which is four spacings of the lower half of the modes. The modes have Bose–Einstein statistics, and the structure is frozen at every temperature. Anharmonicity, the long free paths of sound waves, any electrons' heat and a film's interfaces are left out.", "known_error": "It usually reads low, and it failed its check on films. For about 55 bulk oxide glasses at room temperature, it gave a median 0.8 of the measured value, and 0.65 to 1.1 for eight in ten. About a quarter of those were measured as diffusivities, which we multiplied by our own heat capacities. For 19 oxide and nitride films the median was 0.8 too, but that range was 0.5 to 1.6, and it predicted the changes between one laboratory's films no better than assuming none. In–Zn and In–Ga–Zn oxides read 0.45 to 0.75, and no oxide of Hf or Zr could be checked. Other temperatures are nearly unchecked, and the cold values can be much lower still, as Si₃N₄'s was at 100 K.", "numerical_tests": "In tests on three to fourteen oxide cells each, other k-points, a higher cutoff or HSE06 moved the value at 300 K by under 2%. Twice the atoms moved Al₂O₃'s by 2%, and SiO₂'s by −1 ± 8%. VASP's force constants, with our own sum, agreed within 3% in two cells.", "at_300_k_w_per_m_k": 1.08, "its_standard_error_over_the_cells": 0.02, "by_cell_at_300_k_w_per_m_k": {"1": 1.08, "2": 1.1, "3": 1.07, "4": 1.01, "5": 1.09, "6": 1.12}, "thermal_diffusivity_at_300_k_mm2_per_s": 0.415, "by_temperature_w_per_m_k": {"100 K": 0.489, "150 K": 0.715, "200 K": 0.88, "250 K": 0.997, "300 K": 1.08, "400 K": 1.18, "500 K": 1.24, "600 K": 1.27}}, "minimum_thermal_conductivity": {"method": "Cahill and Pohl's formula, for comparison, with the speeds of sound from Voigt's averages of VASP's r²SCAN+rVV10 elastic constants. For those a learned potential proposed how the ions follow a strain.", "known_error": "For about 75 oxides and nitrides, the value at 300 K was a median 1.0 times the measured one, and 0.7 to 1.6 for eight in ten. Such cells' Young's moduli average about a fifth under the measured ones, so the speeds are probably a tenth low.", "longitudinal_and_transverse_speeds_km_per_s": [6.27, 3.26], "at_300_k_w_per_m_k": 1.1, "at_high_temperature_w_per_m_k": 1.4}, "thermodynamics": {"method": "Our harmonic sums over the same r²SCAN+rVV10 modes of our DFT code, at constant volume.", "known_error": "They weren't checked against measurements. They leave out anharmonicity, expansion, the glass transition and the configurational entropy.", "heat_capacity_j_per_g_k": {"100 K": 0.191, "150 K": 0.309, "200 K": 0.402, "250 K": 0.472, "300 K": 0.522, "400 K": 0.586, "500 K": 0.622, "600 K": 0.644}, "vibrational_entropy_at_300_k_j_per_k_and_mole_of_atoms": 17.9, "zero_point_energy_mev_per_atom": 71.0}, "vibrations": {"method": "Our sums over the same harmonic r²SCAN+rVV10 modes and Allen–Feldman diffusivities of our DFT code, with the cells pooled. A participation ratio is 1 where all atoms share a mode's energy equally.", "known_error": "They weren't checked against measurements. In four cells of various glasses, VASP's wavenumbers agreed within about 5 cm⁻¹ (root mean square). So small a cell describes the lowest band poorly, and overstates a localised mode's participation ratio.", "columns": ["per cent of the modes", "their mean diffusivity in mm²/s", "per cent of the conductivity at 300 K", "their mean participation ratio at Γ", "per cent of the infrared intensity at Γ, by the Born charges of every cell"], "by_wavenumber_per_cm": {"0 to 50": [0.8, 1.365, 3.7, 0.18, 0.1], "50 to 100": [4.5, 0.695, 9.9, 0.3, 0.7], "100 to 150": [7.8, 0.537, 13.1, 0.33, 1.7], "150 to 200": [9.0, 0.475, 13.0, 0.38, 3.5], "200 to 250": [8.8, 0.43, 11.1, 0.44, 7.3], "250 to 300": [8.9, 0.4, 10.0, 0.47, 10.9], "300 to 350": [8.7, 0.371, 8.6, 0.47, 12.8], "350 to 400": [8.2, 0.345, 7.0, 0.45, 13.3], "400 to 450": [7.9, 0.334, 6.1, 0.43, 11.3], "450 to 500": [7.5, 0.313, 5.0, 0.39, 10.6], "500 to 550": [6.7, 0.291, 3.8, 0.35, 7.6], "550 to 600": [5.3, 0.293, 2.8, 0.32, 6.8], "600 to 650": [4.0, 0.279, 1.8, 0.3, 4.4], "650 to 700": [3.0, 0.307, 1.3, 0.33, 3.0], "700 to 750": [3.3, 0.307, 1.3, 0.28, 2.1], "750 to 800": [2.8, 0.284, 0.9, 0.23, 1.5], "800 to 850": [1.9, 0.22, 0.4, 0.13, 1.7], "850 to 900": [0.8, 0.198, 0.1, 0.07, 0.8], "900 to 950": [0.1, 0.059, 0.0, 0.04, 0.1]}}, "dielectric_response": {"method": "Perturbation theory in r²SCAN+rVV10 by our DFT code, on a shifted 2×2×2 mesh, with the ions' part from the harmonic modes at Γ. One soft mode can dominate that part in a cell, so these are medians over every cell.", "known_error": "These weren't themselves checked against measurements. In 356 oxide cells both constants were a median 2% above those of a method in VASP, whose static constant erred by about 25% against measured oxides. That one was 1.6 to 1.8 times too high for five of nine films with much La or Zr, and only 0.4 to 0.6 of the four highest measured constants, those of Nb₂O₅, SrTa₂O₆, LaLuO₃ and a bismuth borate.", "electronic_dielectric_constant": 5.11, "static_dielectric_constant": 26.1, "mean_born_charges_e": {"O": -2.61, "Ti": 4.99, "Zr": 5.35}}, "run_times": ["r²SCAN+rVV10 relaxation, perturbation theory with a field and Allen–Feldman sums in our DFT code, 6 runs (99 to 102 atoms): 499 to 609 s each on 16 vCPUs (AMD EPYC)."]}